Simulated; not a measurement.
{"series": "Guests making the same hops into vacancies of amorphous WN, in which only the guest changes", "guest": "P", "host": "amorphous WN", "what": "One P atom on a site of W, hopping into a vacancy of that site's element beside it. A real glass needn't diffuse by vacancies, which can close up, above all when it's warm.", "method": "Plane-wave PAW DFT in our DFT code, in neutral cells at the host's own lattice, with a Gaussian smearing of 0.1 eV and no vibrational terms. r²SCAN relaxed the atoms to about 0.025 eV/Å, and ran climbing-image elastic bands to 0.06, at the one k-point (¼, ¼, ¼) and without the program's default test that a top has only one unstable direction. Its energies are single points with a search for lower electronic states, on a shifted 2×2×2 mesh, with a smooth cutoff centred on 510 eV, and are extrapolated to no smearing. PBEsol and RPBE have the same structures, scaled to the host's volume in that functional, with no relaxation or search of their own, so a very low barrier can come out negative. They start from r²SCAN's state, or for a foreign guest from V to Ni afresh, with a moment on it.", "search": "The learned potential PET-MAD-S 1.6 tried 24 random vacancies, each with up to three of its nearest like atoms. 24 stayed open at both ends of a hop with a barrier, and each took its easiest such hop. r²SCAN ran 12 of them for the host's own atom, and these are among those that it confirmed. So they aren't a fair sample of all its sites, and probably favour that atom over a guest. A guest starts from that atom's band. The potential also relaxed three bowed paths for it, and r²SCAN ran the lowest that went another way, if that was about as low. Other neighbours' hops, and the vacancy's way back round the guest, weren't tried.", "definitions": "The substitution energy is that of exchanging a host atom for the guest, with both elements as reservoirs. It and the binding count from any lower state to which the host relaxed once its atom was put back (host_settled_by_eV). A vacancy's formation energy is against its own element too. The binding is positive where the guest makes the vacancy cheaper to form. The barrier is the path's top over its start. The activation over the host's own atom is the guest's barrier, less that atom's on the same hop and less the binding. An element's reference is its crystal, relaxed in each functional: black P, which swells by over 30% in RPBE; body-centred cubic W. A rate is (kT/h) exp(−barrier/kT), with that prefactor assumed, for a guest that is already at the start. It ignores the hop back, and so is no rate of diffusion. Neighbours lie within 0.45 Å of the sum of the two covalent radii. Charges and volumes are Bader's, and are null where the program warned of unstable basins at or beside the guest, and for Be, whose charges proved erratic. Moments are Hirshfeld's, and in a host that is otherwise no magnet a small one on the cell alone may be an artefact. atoms_near lists those within 3.6 Å of the guest, by their x, y and z from it in Å. band is at the one k-point, and gives each image's distance of the guest from its start in Å, and its energy in eV. Of the other bands, an unfinished one was usually stopped as too high, so its top is no saddle, and one to no well ends under 0.05 eV below its top. band's_warnings are the program's own codes. estimated_change_at_a_relaxed_volume_eV comes from the pressures and the bulk modulus, and isn't included in any value.", "lab_check": "This sort of host hasn't been checked. In metallic glasses, changes between guests in the main method's mean activation over the host's own atom missed those in measured activation energies of diffusion by 105% of their size.", "known_errors": "Sites differ, and one guest's barriers in one host scatter by a median 60% of their mean. A missed path leaves a barrier too high. Twice as many bowed paths from another seed moved 48 barriers by a mean of 0.000 eV (0.0% of their mean size). Going from the one k-point to the mesh moved 1309 barriers of voids and vacancies by a mean of 0.05 eV (5% of their mean size), and a 3×3×3 mesh then moved 16 voids' barriers by a mean of 0.02 eV (1% of their mean size). VASP's r²SCAN, on the same structures, differed from 23 barriers by a mean of 0.005 eV (0.5% of their mean size). The test of a top's order left 13 voids' barriers unchanged, 12 of them in metallic glasses. Three more, in trial cells of nitrides, gave no comparison, as the repeat found a lower start. No larger cell was tried.", "the_host": {"cells": "3 periodic cells with no surface, chosen from four or five for a low energy and no strong Bragg peak, though so small a cell can be partly ordered or demixed. Learned potentials quenched them from the melt (NEP89, under 1 GPa, at about 200 and 500 K/ps; PET-MAD-S 1.6 at about 300 K/ps), with springs to keep hot anions from pairing. The learned PET-MAD-S 1.6 annealed each briefly and kept whichever of 360 or more local disturbances, swaps of unlike atoms among them, lowered it, and r²SCAN relaxed it to about zero stress. Such a glass can still settle further, and a deposited film can be more porous, less pure or crystalline.", "atoms_in_a_cell": {"N": 56, "W": 56}, "in_r²SCAN_without_spin": {"density_g_cm3": 14.01, "one_cell's_rough_bulk_modulus_GPa": 280, "states_at_the_Fermi_level_per_eV_and_atom": 0.3, "mean_Bader_charges_e": {"N": -1.47, "W": 1.47}}}, "over_the_hops": {"on_W_sites": {"substitution_energy_eV": {"count": 4, "mean": {"r²SCAN": 0.98, "PBEsol": 1.07, "RPBE": 0.93}, "r²SCAN's_range": [0.31, 1.23], "r²SCAN's_standard_error": 0.22, "methods'_agreement_beyond_0.05_eV": {"on_each_member's_sign": {"agree": 4, "disagree": 0}, "on_each_pair's_order": {"agree": 5, "disagree": 0, "too_close_to_tell": 1}}}, "binding_to_the_vacancy_eV": {"count": 1, "mean": {"r²SCAN": -0.15, "PBEsol": -0.03, "RPBE": -0.16}, "methods'_agreement_beyond_0.05_eV": {"on_each_member's_sign": {"agree": 0, "disagree": 0, "too_close_to_tell": 1}}}, "barrier_eV": {"count": 4, "mean": {"r²SCAN": 0.91, "PBEsol": 0.72, "RPBE": 0.8}, "r²SCAN's_range": [0.24, 2.17], "r²SCAN's_standard_error": 0.44, "methods'_agreement_beyond_0.05_eV": {"on_each_member's_sign": {"agree": 4, "disagree": 0}, "on_each_pair's_order": {"agree": 5, "disagree": 0, "too_close_to_tell": 1}}}, "activation_over_the_host's_own_atom_eV": {"count": 1, "mean": {"r²SCAN": -1.35, "PBEsol": -1.5, "RPBE": -1.36}, "methods'_agreement_beyond_0.05_eV": {"on_each_member's_sign": {"agree": 1, "disagree": 0}}}}}, "hops": [{"hop": 1, "cell": 1, "between_sites_of": "W", "no_binding": "The guest's places with and without the vacancy are 1.0 Å apart, so the difference between two sites might count as binding.", "doubts": ["Some of these results are doubtful; see the notes after them."], "barrier_eV": {"r²SCAN": 0.37, "PBEsol": 0.24, "RPBE": 0.43}, "end_over_start_eV": {"r²SCAN": 0.15, "PBEsol": 0.02, "RPBE": 0.0}, "substitution_energy_eV": {"r²SCAN": 0.31, "PBEsol": 0.61, "RPBE": 0.19}, "barrier_of_the_host's_own_atom_eV": {"r²SCAN": 0.86, "PBEsol": 0.86, "RPBE": 0.79}, "vacancy's_formation_energy_with_no_guest_eV": {"PBEsol": 2.28, "RPBE": 1.37}, "log10_of_the_hop's_rate_per_s": {"100 °C": {"r²SCAN": 7.9, "PBEsol": 9.6, "RPBE": 7.1, "spread": 2.5}, "400 °C": {"r²SCAN": 10.4, "PBEsol": 11.3, "RPBE": 10.0, "spread": 1.3}}, "in_r²SCAN": {"with_no_vacancy": {"distance_from_the_site_Å": 0.6, "neighbours": {"N": {"count": 1, "shortest_Å": 1.69, "mean_Å": 1.69}, "W": {"count": 4, "shortest_Å": 2.52, "mean_Å": 2.63}}, "charge_e": 0.35, "volume_Å³": 13.6, "moment_μB": 0.0}, "at_the_start": {"neighbours": {"N": {"count": 2, "shortest_Å": 1.65, "mean_Å": 1.67}, "W": {"count": 4, "shortest_Å": 2.47, "mean_Å": 2.72}}, "charge_e": 1.43, "volume_Å³": 10.4, "moment_μB": 0.0, "atoms_near": "N 0.79 0.20 -1.44; N -1.38 -0.96 0.25; W 1.58 -1.12 1.53; N 0.06 -0.17 2.47; W -2.31 0.98 0.26; N -1.65 1.38 -1.72; W 2.71 -0.33 -0.88; N 1.11 2.49 1.16; N 1.97 -2.23 -0.19; W -1.04 -2.13 1.87; N -1.27 -1.34 -2.56; W -0.11 0.96 -3.07; N -1.59 2.93 0.47; W -1.68 0.66 2.94"}, "at_the_top": {"neighbours": {"N": {"count": 2, "shortest_Å": 1.61, "mean_Å": 1.61}, "W": {"count": 4, "shortest_Å": 2.38, "mean_Å": 2.78}}, "charge_e": 1.86, "volume_Å³": 9.8, "moment_μB": 0.0, "atoms_near": "N 0.74 0.58 -1.31; N -1.51 -0.46 0.35; W 1.54 -0.79 1.63; N -0.03 0.18 2.56; N 2.01 -1.87 -0.09; W 2.74 0.07 -0.75; N -1.58 1.79 -1.56; N -1.32 -0.89 -2.41; W -1.04 -1.75 2.06; W -2.60 1.48 0.25; N 1.04 2.82 1.22; W -0.16 1.37 -2.95"}, "moving_most_across_the_top": "the guest", "at_the_end": {"neighbours": {"N": {"count": 2, "shortest_Å": 1.68, "mean_Å": 1.69}, "W": {"count": 5, "shortest_Å": 2.82, "mean_Å": 3.04}}, "charge_e": 1.5, "volume_Å³": 11.0, "moment_μB": 0.0}, "jump_Å": 1.9, "neighbours_left_behind": 2, "other_atoms_that_moved_over_1_Å": [], "band": [[0.0, 0.0], [0.1, 0.04], [0.4, 0.4], [0.8, 0.33], [1.2, -0.12], [1.3, -0.48], [1.4, -0.6], [1.3, -0.54], [1.4, -0.43], [1.6, 0.26], [1.9, 0.24]], "band's_warnings": ["neb_end_point"], "moved_with_spin": false, "rise_in_the_cell's_pressure_from_start_to_top_GPa": -0.37, "estimated_change_at_a_relaxed_volume_eV": {"barrier": 0.0}}, "notes_on_the_results": {"doubts": ["Between its ends the band dips 0.6 eV below both, so the barrier isn't that of leaving the lowest state on the way."]}}, {"hop": 2, "cell": 1, "between_sites_of": "W", "no_binding": "The guest's places with and without the vacancy are 2.1 Å apart, so the difference between two sites would count as binding.", "doubts": ["At the start, the guest lies over 1 Å from its place in the hop of the host's own atom."], "barrier_eV": {"r²SCAN": 0.84, "PBEsol": 0.65, "RPBE": 0.7}, "end_over_start_eV": {"r²SCAN": -0.05, "PBEsol": -0.02, "RPBE": -0.14}, "substitution_energy_eV": {"r²SCAN": 1.15, "PBEsol": 1.08, "RPBE": 1.02}, "barrier_of_the_host's_own_atom_eV": {"r²SCAN": 0.85, "PBEsol": 0.78, "RPBE": 0.73}, "vacancy's_formation_energy_with_no_guest_eV": {"r²SCAN": 1.59, "PBEsol": 1.97, "RPBE": 1.27}, "log10_of_the_hop's_rate_per_s": {"100 °C": {"r²SCAN": 1.5, "PBEsol": 4.1, "RPBE": 3.4, "spread": 2.6}, "400 °C": {"r²SCAN": 6.9, "PBEsol": 8.3, "RPBE": 7.9, "spread": 1.4}}, "in_r²SCAN": {"with_no_vacancy": {"distance_from_the_site_Å": 0.9, "neighbours": {"N": {"count": 2, "shortest_Å": 1.69, "mean_Å": 1.7}, "W": {"count": 5, "shortest_Å": 2.66, "mean_Å": 2.93}}, "charge_e": 1.32, "volume_Å³": 12.7, "moment_μB": 0.0}, "at_the_start": {"neighbours": {"N": {"count": 3, "shortest_Å": 1.64, "mean_Å": 1.71}, "W": {"count": 2, "shortest_Å": 2.78, "mean_Å": 2.8}}, "charge_e": 2.22, "volume_Å³": 8.8, "moment_μB": 0.0, "atoms_near": "N 0.23 -0.86 1.38; N 0.22 -1.09 -1.28; N -1.67 0.64 0.07; W 0.79 2.54 -0.83; W 0.13 0.29 -2.80; N -1.69 -2.40 0.04; N -0.11 2.94 1.15; N 2.68 0.52 1.69; W -1.84 2.68 0.12; W 0.15 -3.03 1.26; W 1.69 2.23 1.77; W -2.82 0.67 -1.69; W -1.21 -2.32 -2.18; W -0.63 -0.87 3.26; N -1.90 0.64 2.85"}, "at_the_top": {"neighbours": {"N": {"count": 4, "shortest_Å": 1.59, "mean_Å": 1.79}, "W": {"count": 3, "shortest_Å": 2.9, "mean_Å": 2.97}}, "charge_e": 2.79, "volume_Å³": 7.2, "moment_μB": 0.0, "atoms_near": "N 0.62 -0.40 1.41; N 0.59 -0.78 -1.35; N -1.38 1.03 0.08; N -1.37 -1.70 0.04; W 0.41 0.80 -2.76; W 0.51 -2.56 1.30; W -0.97 -1.82 -2.30; W -2.45 1.19 -1.71; W -0.32 -0.36 3.29; W -1.52 3.06 0.07; W 1.22 -2.92 -1.30; N -1.59 1.15 2.84; W -3.11 0.95 1.28; N -0.98 -2.11 2.68; N 2.95 1.09 1.67; W -3.21 -1.30 -0.84"}, "moving_most_across_the_top": "the guest", "at_the_end": {"neighbours": {"N": {"count": 4, "shortest_Å": 1.59, "mean_Å": 1.66}, "W": {"count": 2, "shortest_Å": 2.73, "mean_Å": 2.86}}, "charge_e": 3.51, "volume_Å³": 3.8, "moment_μB": 0.0}, "jump_Å": 1.13, "neighbours_left_behind": 2, "other_atoms_that_moved_over_1_Å": [], "band": [[0.0, 0.0], [0.1, 0.02], [0.2, 0.14], [0.3, 0.4], [0.6, 0.77], [0.9, 0.29], [1.1, -0.02], [1.1, -0.08], [1.1, -0.12]], "moved_with_spin": false, "rise_in_the_cell's_pressure_from_start_to_top_GPa": 0.26, "estimated_change_at_a_relaxed_volume_eV": {"barrier": 0.01}}}, {"hop": 3, "cell": 2, "between_sites_of": "W", "barrier_eV": {"r²SCAN": 0.24, "PBEsol": 0.24, "RPBE": 0.19}, "end_over_start_eV": {"r²SCAN": -0.61, "PBEsol": -0.68, "RPBE": -0.69}, "substitution_energy_eV": {"r²SCAN": 1.21, "PBEsol": 1.32, "RPBE": 1.41}, "binding_to_the_vacancy_eV": {"r²SCAN": -0.15, "PBEsol": -0.03, "RPBE": -0.16}, "activation_over_the_host's_own_atom_eV": {"r²SCAN": -1.35, "PBEsol": -1.5, "RPBE": -1.36}, "barrier_of_the_host's_own_atom_eV": {"r²SCAN": 1.75, "PBEsol": 1.77, "RPBE": 1.7}, "vacancy's_formation_energy_with_no_guest_eV": {"r²SCAN": 1.21, "PBEsol": 1.61, "RPBE": 0.85}, "log10_of_the_hop's_rate_per_s": {"100 °C": {"r²SCAN": 9.6, "PBEsol": 9.7, "RPBE": 10.3, "spread": 0.7}, "400 °C": {"r²SCAN": 11.3, "PBEsol": 11.4, "RPBE": 11.7, "spread": 0.4}}, "in_r²SCAN": {"with_no_vacancy": {"distance_from_the_site_Å": 0.4, "neighbours": {"N": {"count": 4, "shortest_Å": 1.63, "mean_Å": 1.67}, "W": {"count": 4, "shortest_Å": 2.74, "mean_Å": 2.95}}, "charge_e": 3.46, "volume_Å³": 3.7, "moment_μB": 0.0}, "at_the_start": {"neighbours": {"N": {"count": 4, "shortest_Å": 1.55, "mean_Å": 1.68}, "W": {"count": 2, "shortest_Å": 2.81, "mean_Å": 2.84}}, "charge_e": 3.41, "volume_Å³": 4.2, "moment_μB": 0.0, "atoms_near": "N -1.42 -0.46 -0.42; N 0.77 1.29 -0.75; N 1.38 -1.03 -0.23; N -0.15 0.79 1.56; W 0.45 2.66 0.76; W 2.74 0.63 -0.57; N 0.36 -2.29 1.78; W 2.14 -1.57 1.77; N 2.46 0.36 2.13; W -2.92 -1.58 0.10; N -2.52 -1.02 2.07; W -1.27 0.14 3.27; W 1.45 -2.79 -1.58"}, "at_the_top": {"neighbours": {"N": {"count": 3, "shortest_Å": 1.51, "mean_Å": 1.63}, "W": {"count": 2, "shortest_Å": 2.87, "mean_Å": 2.88}}, "charge_e": 3.1, "volume_Å³": 5.8, "moment_μB": 0.0, "atoms_near": "N -1.47 -0.32 -0.19; N 0.77 1.37 -0.55; N 1.40 -0.97 -0.06; N -0.21 1.04 1.99; W 2.76 0.72 -0.32; W 0.41 2.67 1.01; N 0.32 -2.16 2.01; W 2.10 -1.45 2.00; W 1.45 -2.73 -1.38; W -3.01 -1.55 0.38; N 2.40 0.47 2.41; N -2.57 -0.90 2.32"}, "moving_most_across_the_top": "the guest", "at_the_end": {"neighbours": {"N": {"count": 3, "shortest_Å": 1.64, "mean_Å": 1.71}, "W": {"count": 3, "shortest_Å": 2.83, "mean_Å": 3.01}}, "charge_e": 2.22, "volume_Å³": 9.6, "moment_μB": 0.0}, "jump_Å": 2.13, "neighbours_left_behind": 3, "other_atoms_that_moved_over_1_Å": [], "band": [[0.0, 0.0], [0.3, 0.27], [0.8, -0.07], [1.1, -0.3], [1.2, 0.05], [1.4, 0.18], [1.7, 0.18], [1.8, -0.2], [2.1, -0.65], [2.1, -0.71]], "moved_with_spin": false, "rise_in_the_cell's_pressure_from_start_to_top_GPa": 0.17, "estimated_change_at_a_relaxed_volume_eV": {"barrier": 0.01}}}, {"hop": 4, "cell": 3, "between_sites_of": "W", "no_binding": "The guest's places with and without the vacancy are 2.2 Å apart, so the difference between two sites would count as binding.", "doubts": ["At the start, the guest lies over 1 Å from its place in the hop of the host's own atom."], "barrier_eV": {"r²SCAN": 2.17, "RPBE": 1.86}, "end_over_start_eV": {"r²SCAN": 1.38, "PBEsol": 1.08, "RPBE": 1.11}, "substitution_energy_eV": {"r²SCAN": 1.23, "PBEsol": 1.27, "RPBE": 1.11}, "barrier_of_the_host's_own_atom_eV": {"r²SCAN": 1.4, "PBEsol": 1.37, "RPBE": 1.48}, "vacancy's_formation_energy_with_no_guest_eV": {"r²SCAN": 0.33, "PBEsol": 0.96, "RPBE": -0.12}, "log10_of_the_hop's_rate_per_s": {"100 °C": {"r²SCAN": -16.5, "PBEsol": -10.6, "RPBE": -12.3, "spread": 5.9}, "400 °C": {"r²SCAN": -3.1, "PBEsol": 0.1, "RPBE": -0.8, "spread": 3.2}}, "in_r²SCAN": {"with_no_vacancy": {"distance_from_the_site_Å": 0.5, "neighbours": {"N": {"count": 2, "shortest_Å": 1.68, "mean_Å": 1.68}, "W": {"count": 3, "shortest_Å": 2.39, "mean_Å": 2.68}}, "charge_e": 1.42, "volume_Å³": 9.7, "moment_μB": 0.0}, "at_the_start": {"neighbours": {"N": {"count": 4, "shortest_Å": 1.62, "mean_Å": 1.64}, "W": {"count": 1, "shortest_Å": 2.86, "mean_Å": 2.86}}, "charge_e": 3.56, "volume_Å³": 3.6, "moment_μB": 0.0, "atoms_near": "N 1.10 -0.34 -1.14; N 0.70 1.23 0.84; N -1.36 0.45 -0.82; N -0.79 -1.17 0.87; W -2.75 -0.56 0.57; N 1.57 -1.24 2.11; N -0.62 -2.30 -2.04; W -1.98 -0.56 -2.46; W 2.60 0.57 1.82; W 0.70 -1.13 -2.99; N 1.36 -3.02 0.09; W 0.19 -2.75 1.90; W 1.11 3.16 -0.14; W 3.07 -0.16 -1.33; W 0.24 2.07 2.70; N -0.66 0.45 3.32; N -1.01 3.29 -0.22; W -2.43 2.13 -1.33"}, "at_the_top": {"neighbours": {"N": {"count": 3, "shortest_Å": 1.57, "mean_Å": 1.6}, "W": {"count": 2, "shortest_Å": 2.83, "mean_Å": 2.88}}, "charge_e": 3.25, "volume_Å³": 4.8, "moment_μB": 0.0, "atoms_near": "N 1.35 0.23 -0.78; N -0.62 -0.77 1.26; N -1.33 0.73 -0.59; N -0.13 -1.73 -1.49; N 1.04 1.76 1.24; W -2.59 0.01 1.14; W 1.02 -0.62 -2.67; N 1.59 -2.51 0.55; N 1.84 -0.75 2.47; W 0.45 -2.25 2.31; W -2.30 0.11 -2.39; W 3.35 0.35 -0.86; W -2.26 2.54 -0.88; N -2.93 -1.61 -1.29"}, "moving_most_across_the_top": "the guest", "at_the_end": {"neighbours": {"N": {"count": 4, "shortest_Å": 1.61, "mean_Å": 1.65}, "W": {"count": 2, "shortest_Å": 2.72, "mean_Å": 2.78}}, "charge_e": 3.55, "volume_Å³": 3.6, "moment_μB": 0.0}, "jump_Å": 1.22, "neighbours_left_behind": 1, "other_atoms_that_moved_over_1_Å": [], "band": [[0.0, 0.0], [0.0, 0.06], [0.0, 0.13], [0.0, 0.16], [0.1, 0.19], [0.1, 0.35], [0.1, 0.54], [0.1, 0.62], [0.3, 1.13], [0.7, 2.22], [1.2, 1.45]], "moved_with_spin": false, "rise_in_the_cell's_pressure_from_start_to_top_GPa": -0.32, "estimated_change_at_a_relaxed_volume_eV": {"barrier": -0.01}}}], "run_times": ["r²SCAN relaxations and elastic bands in our DFT code, for a hop into a vacancy, 4 runs (111 atoms): 33 to 55 s each on one H200.", "searches for lower electronic states, and single points in r²SCAN, PBEsol and RPBE, in our DFT code, 5 runs (111 to 112 atoms): 30 to 101 s each on one H200.", "a search for paths on the learned potential PET-MAD-S 1.6, 4 runs (111 atoms): 432 to 796 s each on 4 vCPUs (AMD EPYC).", "r²SCAN relaxations and elastic bands in our DFT code, for a hop into a vacancy, 4 runs (111 atoms): 849 to 1,187 s each on 16 vCPUs (AMD EPYC, AMD EPYC 9755).", "searches for lower electronic states, and single points in r²SCAN, PBEsol and RPBE, in our DFT code, 8 runs (111 to 112 atoms): 625 to 4,365 s each on 16 vCPUs (AMD EPYC, AMD EPYC 9755, Intel Xeon, Intel Xeon 6975P-C).", "r²SCAN relaxations in our DFT code, of a guest on the host's site, 4 runs (112 atoms): 133 to 214 s each on 8 vCPUs (AMD EPYC).", "r²SCAN relaxation of an element's crystal in our DFT code, 2 runs (1 to 4 atoms): 9 to 27 s each on 8 vCPUs (AMD EPYC).", "PBEsol relaxation of an element's crystal in our DFT code, 2 runs (1 to 4 atoms): 7 to 21 s each on 8 vCPUs (AMD EPYC).", "RPBE relaxation of an element's crystal in our DFT code, 2 runs (1 to 4 atoms): 8 to 36 s each on 8 vCPUs (AMD EPYC).", "searches for lower electronic states, and single points in r²SCAN, PBEsol and RPBE, in our DFT code, 2 runs (112 atoms): 30 to 36 s each on one H100."]}